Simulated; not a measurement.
{"formula": "IrF3", "space_group": "R-3c", "property": "electronic permittivity and Born charges", "method": {"name": "HSE06 perturbation theory, with the ions held, on the structure from r²SCAN", "program": "dft", "known_error": "In our tests of HSE06 on 19 crystals without moments, the electronic permittivity was typically 2% from the measured one, and at worst 35% too low."}, "notes": ["The indices and the reflectance, at normal incidence, hold well below the gap and above the vibrations, and the polarisability is by Clausius and Mossotti's relation. A single permittivity is a mean over directions, and the single index and the reflectance follow from the mean electronic permittivity. The principal indices are listed lowest first, and the birefringence is their spread.", "Tensors have x along a and y in the plane of a and b, and a Born tensor is that of the atom at its site's listed position, with a row for each direction of the field.", "The structure's stability wasn't tested in HSE06.", "The values leave out spin–orbit coupling.", "The remaining notes are on the crystal's structure and ground state.", "In our tests on compounds of Rh, Ir, Pd, Pt or Au with oxygen or a halogen, the gap in r²SCAN was typically 30 to 50% narrower than HSE06's, which may itself be too wide."], "structure": {"cell": {"a": 4.942, "c": 13.718}, "sites": [["Ir", "6b", 0, 0, 0], ["F", "18e", 0.3302, 0, 0.25]], "relaxed_in": "r²SCAN", "starting_structure": "a measured one from the Crystallography Open Database"}, "values": {"electronic_permittivity": 3.58, "refractive_index": 1.89, "principal_refractive_indices": [1.871, 1.871, 1.931], "birefringence": 0.06, "reflectance_below_the_gap": 0.095, "electronic_polarisability_Å3_per_formula_unit": 5.33, "electronic_permittivity_tensor": [[3.5, 0, 0], [0, 3.5, 0], [0, 0, 3.73]], "born_charges_e": [{"site": "Ir", "mean": 2.95, "tensor": [[2.86, -0.57, 0], [0.57, 2.86, 0], [0, 0, 3.14]]}, {"site": "F", "mean": -0.98, "tensor": [[-0.37, 0, 0], [0, -1.53, -1.01], [0, -1.01, -1.05]]}]}, "ground_state": {"method": "r²SCAN", "program": "dft", "energy_above_hull_meV_per_atom": 0, "magnetic_order": "none"}, "run_times": {"this_property": ["HSE06 single point (8 atoms, 4×4×4 k-mesh): 21 s on 16 vCPUs (AMD EPYC).", "HSE06 DFPT permittivity and Born charges with their ground state (8 atoms, 4×4×4 k-mesh, 4×4×4 k-mesh for the field's response in a reduced basis, 3×3×3 k-mesh for the exact exchange in that response): 3.1 min on 16 vCPUs (AMD EPYC).", "Together these used 55 vCPU-minutes."]}}